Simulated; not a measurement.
{"formula": "HfNi4Ag", "space_group": "F-43m", "property": "optical response and colour of a metal", "method": {"name": "r²SCAN", "program": "dft", "known_error": "In our tests on 21 metals, its reflectance near 633 nm missed the measured one by 4 percentage points in the median, but by 19 to 28 in copper, TiN and AuAl₂, and in an earlier test by 38 in VN."}, "notes": ["The spectrum is that of independent particles, without local fields or spin–orbit coupling. The free electrons' damping isn't calculated, but taken as 0.1 eV. The transitions between bands are smeared by 0.1 eV, and their lifetimes, which would smooth peaks and dips, are left out.", "A reflectance is a flat surface's at normal incidence, and the colour is that of its mirror reflection in daylight. They and ε are means over polarisations. The film is free-standing and has that mean ε, and the sunlight is AM1.5G. The sphere is far smaller than the wavelength, and a value for a range is a mean over photon energy.", "The lowest plasmon is taken as the first energy at which ε₁ rises through zero with an ε₂ under 2, or under 5 if that zero is sharp. The strongest peak of energy loss can lie far higher. Over 8 eV ε₁ often grazes zero, so the plasmon can be many eV wide, and another zero could have counted. Its energy hasn't been tested against measurement."], "values": {"unscreened_plasma_energy_of_free_electrons_eV": 3.76, "lowest_plasmon_eV": 8.99, "interband_onset_eV": null, "reflectance_percent": {"450 nm": 48, "550 nm": 60, "633 nm": 69, "650 nm": 68}, "permittivity_at_633_nm": {"ε1": -13, "ε2": 23}, "interband_ε2": {"0.5 eV": 56, "0.75 eV": 90, "1 eV": 49, "1.25 eV": 42, "1.5 eV": 37, "2 eV": 20, "3 eV": 13, "5 eV": 9.5}, "plasmonic_quality_−ε1/ε2_at_633_nm": 0.59, "colour_CIELAB": {"L*": 82, "a*": 3, "b*": 12, "C*": 12}, "sunlight_absorbed_by_an_opaque_piece_percent": 37, "daylight_through_a_10_nm_film_percent": 26, "absorption_of_a_small_sphere_in_water_um2_per_um3": {"400 to 700 nm": 17, "700 to 1350 nm": 3.7}, "mean_interband_ε2_from_800_to_2500_nm": 57}, "structure": {"cell": {"a": 6.754}, "sites": [["Hf", "4a", 0, 0, 0], ["Ni", "16e", 0.6245, 0.6245, 0.6245], ["Ag", "4c", 0.25, 0.25, 0.25]], "relaxed_in": "r²SCAN", "starting_structure": "a calculated one from the Alexandria database"}, "ground_state": {"method": "r²SCAN", "program": "dft", "energy_above_hull_meV_per_atom": 18, "magnetic_order": "none"}, "notes_on_the_results": {"notes": ["The mean ε₁ first rises through zero at 0.40 eV, but with an ε₂ of 55 that is too damped to count as a plasmon. The lowest zero that is sharp, or has little loss, is the plasmon at 8.99 eV.", "Up to 8 eV, the mean ε₂ of the transitions between bands has a local peak of 97 at 0.7 eV. It is already over 1 at 0.3 eV, the lowest energy that is looked at, so no onset is given. A clear window, in which it stays under 1 just above the plasmon, is looked for only where the plasmon lies under 5 eV.", "Between 0.5 and 5 eV, a small sphere of it in water absorbs with its most prominent peak at 4.60 eV, where its cross-section for each volume is 66 μm² per μm³ and ε is −2.5 + 7.3i. The sphere's plasmon needs ε₁ near −3.5 and a small ε₂."]}, "run_times": {"this_property": ["r²SCAN single point with independent-particle optics (6 atoms, 9×9×9 k-mesh, 109 bands, k·p interpolation between the k-points): 46 s on 4 vCPUs (AMD EPYC)."]}}